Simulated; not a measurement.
{"subject": "Diffusion of one Ni adatom on Ag(110)", "series": ["Adatoms on Ag(110), in which the adatom changes", "Ni adatoms on metals' fcc (110) faces, in which the substrate's metal changes"], "substrate": "The cell has Ag₈₄ and one adatom, in 11.53 × 12.23 Å at 90°, and is 24.1 Å high. It was cut from the fcc crystal (a = 4.077 Å in r²SCAN+rVV10), with close-packed rows along x, and its lowest 36 atoms are held. The clean slab was relaxed in each semilocal method, also from one random shake, which found nothing lower by over 0.02 eV. No other reconstruction was tried, whatever the real face does.", "method": {"r²SCAN+rVV10": "Plane-wave PAW in the DFT code, with a cutoff of 510 eV (the middle of a smooth one), 3 × 3 k-points centred on Γ, Gaussian smearing of 0.15 eV extrapolated to zero, and a dipole correction. Spin is collinear, with a free moment. Each site and saddle is converged to 0.03 eV/Å on DFT's own forces, and each saddle's DFT curvature along its path is negative or nearly zero, unless a doubt says otherwise. Forces had an SCF tolerance of 1e-6 eV an atom, which is looser than the default. Each energy had the default, and the program's search for lower electronic states.", "PBEsol": "Converged in the same way at its own lattice constant (-0.6%), with a cutoff of 420 eV. Its points began at r²SCAN+rVV10's, and it had no search of its own for other sites or paths.", "RPBE": "Converged in the same way at its own lattice constant (+3.3%), with a cutoff of 420 eV. Its points began at r²SCAN+rVV10's, and it had no search of its own for other sites or paths.", "search": "The learned potential PET-OMat-S v1.0.0, corrected to this case's 24 r²SCAN+rVV10 points, proposed the structures. From 7 unlike places it found 1 site and traced 2 paths between sites, and 2 exchanges with one surface atom, of which DFT followed the lowest if it came within about 0.6 eV of the hops. Every energy here is DFT's, but which sites a saddle joins, and the stability of each point in other directions, rest on that corrected potential.", "left_out": "The energies have no zero-point or thermal part, and no spin–orbit coupling. The cell is neutral, and the surface has no defects but those named."}, "known_errors": ["Against 87 measured barriers on flat faces, mostly of metals, r²SCAN+rVV10's median error is 26% (0.08 eV), more often too high than too low, which misses our mark of 20%. Between cases that share an adatom or a substrate and differ by over 0.1 eV, it has the right order in 169 of 186 pairs, with a mean error of 47% of the mean difference. The measurements have errors too, and those of different laboratories sometimes differ severalfold. On the 67 that all three have, the median errors are 25% in r²SCAN+rVV10, 26% in PBEsol and 19% in RPBE.", "Against 26 measured adsorption energies of metal atoms, nearly all on metals, r²SCAN+rVV10's median error is 26% (0.53 eV; always guessing the measured median gives 15%), and it binds too strongly in 21. That misses our mark of 10%.", "A harder search from other starts, begun on another potential, was made for 24 random cases of this sort. It changed none of 31 barriers by over 0.03 eV, and 2 more had a value in only one of the searches. Rearranged structures are only met by chance, and it met one over 0.1 eV below the usual search's lowest in 1 of those cases. In one its lowest site was 1.6 eV (20%) higher.", "In 15 random cases on flat metals, two more layers with a finer k-mesh and more vacuum changed barriers by a mean of 0.01 eV (2% of their mean size) and at most 0.03 eV, and adsorption energies by a mean of 0.04 eV (1% or less of their mean size) and at most 0.14 eV. In 1 case the larger cell gave no barrier. In one more the two cells' lowest sites were unlike structures, 2.8 eV apart.", "In 11 random cases on flat metals, a wider cell changed barriers by a mean of 0.01 eV (3% of their mean size) and at most 0.07 eV, and adsorption energies by a mean of 0.04 eV (1% of their mean size) and at most 0.11 eV. In one more the two cells' lowest sites were unlike structures, 1.1 eV apart."], "meanings": "An adsorption energy is from the clean slab and the free atom, and is negative where the atom binds. A barrier for hopping is the highest saddle on the lowest route that was found from the adatom's lowest site to a copy of it, less that site's energy. A structure counts as rearranged, and not as a site, if an atom of the slab has left its place, or if the adatom lies over 2 Å below where it would touch the slab from above (by covalent radii). In an exchange the adatom takes a surface atom's place, and that atom becomes the adatom. Its barrier also counts from the lowest site.", "doubts": ["Some of these results are doubtful; see the notes after them."], "energies_eV": {"barrier for hopping, in the easiest direction": {"r²SCAN+rVV10": 0.289, "PBEsol": 0.364, "RPBE": 0.291}, "barrier for hopping, in any other direction": {"r²SCAN+rVV10": 1.283, "PBEsol": 1.615, "RPBE": 1.184}, "barrier for exchange with a surface atom": {"r²SCAN+rVV10": 0.271, "PBEsol": 0.315, "RPBE": 0.224}, "adsorption energy": {"r²SCAN+rVV10": -3.284, "PBEsol": -3.894, "RPBE": -2.676}, "adsorption energy in the rearranged structure": {"r²SCAN+rVV10": -3.423}}, "agreement_between_methods": ["The barrier for hopping spans 0.075 eV among these 3 methods, or 24% of their mean size.", "The adsorption energy spans 1.218 eV among these 3 methods, or 37% of their mean size.", "Of the easiest hop and exchange, exchange is lower in PBEsol and RPBE, while the two lie within 0.02 eV in r²SCAN+rVV10.", "They agree on the sign of each energy that more than one of them gives."], "rates_per_second": {"about": "At 25, 100, 250 and 400 °C, for crossing one copy of that saddle from the site that its barrier counts from, by transition-state theory with no tunnelling or recrossing. Every method takes r²SCAN+rVV10's prefactors, which treat the adatom alone, on a held slab, as a quantum harmonic oscillator. The prefactors haven't been checked against measurements, and an error of 0.1 eV in a barrier changes a rate 49-fold at 25 °C and 5.6-fold at 400 °C.", "hopping, in the easiest direction": {"prefactor": "2.5e12, 2.5e12, 2.5e12, 2.5e12 (from vibrations of 2.8, 4.4 and 5.1 THz at the site, and 4.5 and 5.7 THz across the saddle)", "r²SCAN+rVV10": "3.3e7, 3.1e8, 4.1e9, 1.7e10", "PBEsol": "1.8e6, 3.0e7, 7.8e8, 4.7e9", "RPBE": "3.0e7, 2.9e8, 3.9e9, 1.7e10", "fastest_over_slowest": "19, 10, 5.3, 3.6"}, "hopping, in any other direction": {"prefactor": "3.4e12, 3.4e12, 3.4e12, 3.4e12 (from vibrations of 2.8, 4.4 and 5.1 THz at the site, and 3.7 and 5.1 THz across the saddle)", "r²SCAN+rVV10": "7.1e-10, 1.6e-5, 1.5e0, 8.4e2", "PBEsol": "1.7e-15, 5.3e-10, 9.4e-4, 2.8e0", "RPBE": "3.3e-8, 3.5e-4, 1.3e1, 4.7e3", "fastest_over_slowest": "1.9e7, 6.6e5, 1.4e4, 1.7e3"}, "exchange with a surface atom": {"prefactor": "2.5e12, 2.5e12, 2.5e12, 2.5e12 (assumed to be that for hopping in the easiest direction, so these rates may be tenfold off or more)", "r²SCAN+rVV10": "6.6e7, 5.5e8, 6.1e9, 2.3e10", "PBEsol": "1.2e7, 1.4e8, 2.3e9, 1.1e10", "RPBE": "4.1e8, 2.4e9, 1.7e10, 5.3e10", "fastest_over_slowest": "35, 17, 7.5, 4.8"}}, "routes_in_r²SCAN+rVV10": {"barrier for hopping, in the easiest direction": "The route runs along the close-packed rows. On the corrected potential the route has 1 move, of 2.9 Å, and advances by (-2.9, 0.0) Å.", "barrier for hopping, in any other direction": "The route runs across the close-packed rows. On the corrected potential the route has 1 move, of 4.1 Å, and advances by (0.0, -4.1) Å.", "barrier for exchange with a surface atom": "On the corrected potential the Ag atom that is pushed out ends 4.7 Å from where the adatom was, across the close-packed rows."}, "sites_and_saddles_in_r²SCAN+rVV10": {"lowest site": {"place": "a hollow of the trough", "nearest_neighbours_A": "1 Ag at 2.49, 2 Ag at 2.64, 2 Ag at 2.65", "height_over_the_clean_slab's_outermost_atom_A": 0.98, "most_displaced_atom_of_the_slab": "Ag, by 0.19 Å", "adatom's_Bader_charge_e": 0.11, "adatom's_Hirshfeld_moment_muB": 1.03, "cell's_moment_muB": 1.0, "change_in_the_work_function_eV": -0.01, "atoms_around_the_adatom_A": "Ni 0.00 0.00 0.00; Ag 0.01 0.00 -2.49; Ag -1.42 -2.02 -0.94; Ag -1.42 2.02 -0.94; Ag 1.44 -2.01 -0.94; Ag 1.44 2.01 -0.94; Ag -2.87 0.00 -2.30; Ag 2.90 0.00 -2.30"}, "saddle of the hop in the easiest direction": {"energy_over_the_lowest_site_eV": 0.289, "place": "a long bridge, in the trough", "nearest_neighbours_A": "2 Ag at 2.49, 2 Ag at 2.62", "height_over_the_clean_slab's_outermost_atom_A": 0.92, "most_displaced_atom_of_the_slab": "Ag, by 0.28 Å", "adatom's_Bader_charge_e": 0.12, "adatom's_Hirshfeld_moment_muB": 1.05, "cell's_moment_muB": 0.99, "change_in_the_work_function_eV": -0.03, "adatom's_rough_share_of_the_motion_along_the_path": 0.78, "atoms_around_the_adatom_A": "Ni 0.00 0.00 0.00; Ag 0.00 2.32 -0.90; Ag 0.00 -2.32 -0.90; Ag -1.42 0.00 -2.20; Ag 1.42 0.00 -2.20; Ag -2.84 -2.04 -0.89; Ag 2.84 2.05 -0.89; Ag -2.84 2.05 -0.89; Ag 2.85 -2.05 -0.89"}, "saddle of the hop in another direction": {"energy_over_the_lowest_site_eV": 1.283, "place": "a short bridge, on a row", "nearest_neighbours_A": "2 Ag at 2.48", "height_over_the_clean_slab's_outermost_atom_A": 1.99, "most_displaced_atom_of_the_slab": "Ag, by 0.06 Å", "adatom's_Bader_charge_e": 0.07, "adatom's_Hirshfeld_moment_muB": 1.27, "cell's_moment_muB": 1.38, "change_in_the_work_function_eV": -0.09, "adatom's_rough_share_of_the_motion_along_the_path": 0.97, "atoms_around_the_adatom_A": "Ni 0.00 0.00 0.00; Ag -1.50 0.00 -1.98; Ag 1.50 0.00 -1.98; Ag 0.00 -2.03 -3.30; Ag 0.00 2.04 -3.30; Ag 1.44 -4.07 -1.99; Ag -1.44 -4.07 -1.99; Ag 1.44 4.08 -1.99; Ag -1.44 4.08 -1.99; Ag 4.33 0.00 -1.99; Ag -4.34 0.00 -1.99"}, "saddle of the exchange": {"energy_over_the_lowest_site_eV": 0.271, "nearest_neighbours_A": "1 Ag at 2.48, 1 Ag at 2.52, 1 Ag at 2.60, 1 Ag at 2.67, 1 Ag at 2.80", "height_over_the_clean_slab's_outermost_atom_A": 0.67, "most_displaced_atom_of_the_slab": "Ag, by 0.96 Å, with its neighbours 1 Ni at 2.52, 1 Ag at 2.70, 1 Ag at 2.73, 1 Ag at 2.89, 1 Ag at 2.91, 1 Ag at 3.17 Å", "adatom's_Bader_charge_e": 0.12, "adatom's_Hirshfeld_moment_muB": 1.03, "cell's_moment_muB": 1.0, "change_in_the_work_function_eV": 0.0, "adatom's_rough_share_of_the_motion_along_the_path": 0.45, "atoms_around_the_adatom_A": "Ni 0.00 0.00 0.00; Ag 1.06 0.47 -2.19; Ag -0.49 -2.46 -0.20; Ag -0.43 2.48 -0.64; Ag -1.82 0.36 -1.93; Ag 2.24 -1.55 -0.64; Ag 2.42 2.39 -0.66; Ag -3.24 -1.68 -0.64; Ag -0.42 -1.64 -3.44; Ag -3.30 2.44 -0.66"}, "end of the exchange": {"nearest_neighbours_A": "1 Ag at 2.60, 1 Ag at 2.61, 1 Ag at 2.67, 2 Ag at 2.68, 1 Ag at 2.76, 2 Ag at 2.81", "height_over_the_clean_slab's_outermost_atom_A": -0.27, "most_displaced_atom_of_the_slab": "Ag, by 2.47 Å, with its neighbours 1 Ni at 2.61, 1 Ag at 2.68, 1 Ag at 2.76, 1 Ag at 2.82, 1 Ag at 2.97 Å", "place": "in the place of the atom that it pushed out", "adatom's_Bader_charge_e": 0.12, "adatom's_Hirshfeld_moment_muB": 0.89, "cell's_moment_muB": 0.82, "change_in_the_work_function_eV": -0.05, "atoms_around_the_adatom_A": "Ni 0.00 0.00 0.00; Ag -0.01 0.02 -2.60; Ag 1.06 -1.91 1.44; Ag -1.41 -2.04 -1.01; Ag 1.41 2.03 -1.04; Ag -1.42 2.02 -1.04; Ag 1.43 -2.03 -1.21; Ag 2.79 -0.01 0.29; Ag -2.79 0.00 0.28; Ag -2.88 0.00 -2.54; Ag 2.89 0.02 -2.56; Ag -0.01 4.10 0.27; Ag -0.04 -4.16 0.29"}}, "clean_surface": {"work_function_eV": {"r²SCAN+rVV10": 4.19, "PBEsol": 4.29, "RPBE": 3.98}, "top_layer's_d_band_centre_from_the_Fermi_level_eV": {"r²SCAN+rVV10": {"Ag": -4.32}}}, "free_atom": {"moment_muB": {"r²SCAN+rVV10": 2.0, "PBEsol": 2.0, "RPBE": 2.0}}, "notes_on_the_results": {"doubts": ["The search met a structure in which the atom has gone beneath the surface, or displaced or reacted with its atoms, and which is 0.14 eV lower in r²SCAN+rVV10. So any barriers are those of a metastable adatom. In r²SCAN+rVV10 that structure is the exchange's end."]}, "run_times": ["r²SCAN+rVV10 relaxation of a bulk metal in the DFT code (1 atoms): 8 s on 8 vCPUs (AMD EPYC).", "r²SCAN+rVV10 relaxation of a clean slab (84 atoms): 518 s on 16 vCPUs (AMD EPYC).", "search for sites and paths on the learned potential PET-OMat-S v1.0.0 (85 atoms): 109 s on 8 vCPUs (AMD EPYC).", "r²SCAN+rVV10 single points that steer the search in the DFT code, 6 runs (85 atoms): 21 to 49 s each on one H100.", "search for sites and paths on the learned potential PET-OMat-S v1.0.0, corrected to the DFT points so far, 3 runs (85 atoms): 130 to 319 s each on 8 vCPUs (AMD EPYC, Intel Xeon).", "r²SCAN+rVV10 points that settle a minimum, and its search for lower states, in the DFT code, 2 runs (85 atoms): 82 to 165 s each on one H100.", "r²SCAN+rVV10 points that settle a saddle, and its search for lower states, in the DFT code, 4 runs (85 atoms): 77 to 164 s each on one H100.", "r²SCAN+rVV10 single point of a clean slab, with the search for lower states, in the DFT code (84 atoms): 33 s on one H100.", "r²SCAN+rVV10 states of a free atom in the DFT code (1 atoms): 150 s on 8 vCPUs (AMD EPYC).", "r²SCAN+rVV10 single points for the adatom's vibrations in the DFT code, 3 runs (85 atoms): 78 to 99 s each on one H100.", "PBEsol relaxation of a bulk metal in the DFT code (1 atoms): 8 s on 8 vCPUs (AMD EPYC).", "PBEsol relaxation of a clean slab, 2 runs (84 atoms): 24 to 316 s each on 16 vCPUs (AMD EPYC).", "PBEsol single point of a clean slab, with the search for lower states, in the DFT code (84 atoms): 492 s on 16 vCPUs (AMD EPYC).", "PBEsol states of a free atom in the DFT code (1 atoms): 58 s on 8 vCPUs (AMD EPYC).", "PBEsol points that settle a minimum, and its search for lower states, in the DFT code (85 atoms): 40 s on one H100.", "PBEsol points that settle a saddle, and its search for lower states, in the DFT code, 4 runs (85 atoms): 40 to 76 s each on one H100.", "RPBE relaxation of a bulk metal in the DFT code (1 atoms): 8 s on 8 vCPUs (AMD EPYC).", "RPBE relaxation of a clean slab, 2 runs (84 atoms): 24 to 328 s each on 16 vCPUs (AMD EPYC).", "RPBE single point of a clean slab, with the search for lower states, in the DFT code (84 atoms): 362 s on 16 vCPUs (AMD EPYC).", "RPBE states of a free atom in the DFT code (1 atoms): 18 s on 8 vCPUs (AMD EPYC).", "RPBE points that settle a minimum, and its search for lower states, in the DFT code (85 atoms): 44 s on one H100.", "RPBE points that settle a saddle, and its search for lower states, in the DFT code, 4 runs (85 atoms): 41 to 63 s each on one H100."]}